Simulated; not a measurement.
{"formula": "LaCeH2Se2", "space_group": "P-6m2", "property": "refractive index and optical absorption", "method": {"name": "r²SCAN by independent particles, moved to HSE06's gap, without excitons, local fields, phonons or spin–orbit coupling", "program": "dft", "known_error": "We have no test on magnets, and in our tests on 54 other crystals with direct gaps over 1.2 eV, it missed the refractive index measured below the gap by 3% on average."}, "notes": ["Spin–orbit coupling, which is left out, splits a partly filled f shell, and may change the gap and this spectrum markedly.", "The onsets share the error of HSE06's gap. We have no test on such magnets, and in our tests on 44 magnetic insulators of 3d metals HSE06 missed the measured gap by 0.7 eV on average.", "The remaining notes are on the crystal's structure and ground state.", "r²SCAN leaves the 4f electron of trivalent Ce at the Fermi level, which can make an insulator a metal. A partly filled 4f shell has several states in r²SCAN, and a calculation can end in one that is up to 0.1 eV per atom above the lowest.", "Beside the open 4f shell of trivalent Ce, Eu or Yb, the gap in r²SCAN usually opens at the 4f levels, and was 4 to 8 times too narrow in our tests on five oxides.", "r²SCAN can choose the wrong magnetic order, or give one to a crystal that really has none."], "caution": "Some of these results are doubtful; see the notes after them.", "structure": {"cell": {"a": 4.093, "c": 8.038}, "sites": [["La", "1a", 0, 0, 0], ["Ce", "1d", "1/3", "2/3", 0.5], ["H", "1b", 0, 0, 0.5], ["H", "1c", "1/3", "2/3", 0], ["Se", "2i", "2/3", "1/3", 0.2524]], "relaxed_in": "r²SCAN", "starting_structure": "a calculated one from the Open Quantum Materials Database"}, "values": {"refractive_index_at_long_wavelengths": 2.44, "electronic_permittivity": 5.93, "refractive_index_at_589_nm": 2.54, "refractive_index_at_589_nm_by_polarisation": {"across c": 2.55, "along c": 2.51}, "birefringence_at_long_wavelengths": 0.025, "birefringence_at_589_nm": 0.043, "abbe_number": null, "onset_of_direct_absorption_at_1_per_μm_eV": 2.79, "onset_above_band_gap_eV": 0.18, "onset_of_direct_absorption_at_10_per_μm_eV": 4.87, "direct_absorption_at_589_nm_per_μm": 0, "efficiency_of_an_ideal_solar_cell_0.5_μm_thick_by_direct_absorption_percent": 5.9}, "ground_state": {"method": "r²SCAN", "program": "dft", "energy_above_hull_meV_per_atom": 1, "magnetic_order": "antiferromagnetic", "kind_of_order_is_decided_in_this_method": false}, "notes_on_the_results": {"notes": ["Every transition is moved up by 1.95 eV, which makes the least direct gap 2.68 eV, as in HSE06. The band gap in HSE06 is 2.61 eV, and without phonons nothing is absorbed between the two.", "The transition across r²SCAN's least direct gap is weak: its Kane energy 2|p|²/m is 0.03 eV, as a mean over polarisations (0.04 across c and 0.00 along c). The first transition at that point whose mean Kane energy is 1 eV or more lies 2.37 eV higher.", "Some polarisation reaches 1 per μm at 2.73 eV, and at 2.87 eV all of them do, a spread of 0.14 eV. By axis, it is first reached at 2.77 eV across c and 2.87 eV along c.", "Up to 10 eV, the mean ε₂, smoothed by 0.1 eV, has peaks of 0.76 at 2.9 eV, 0.54 at 3.7 eV, 9.7 at 6.4 eV and 15 at 7.5 eV.", "The mean index rises by 0.0949 from 656 to 486 nm, for an Abbe number of 16.2, which doesn't count, since the crystal absorbs at or near those wavelengths.", "Sunlight (AM1.5G) offers 4.9 mA/cm² above the band gap of 2.61 eV, of which a film 500 nm thick on a mirror, with no reflection at its front, absorbs 2.8 by direct transitions. With only the radiative loss of a perfect absorber with that gap, a film's efficiency would be 5.9%. That is as uncertain as the absorption near the edge.", "The shift exceeds the gap that it corrects, so the strength of the absorption near the edge is uncertain. Where that absorption is strong, the index is uncertain too, even at long wavelengths. In a magnet one shift for all transitions is crude, and those within an ion's own shell, which colour many such crystals, are missing. Its magnetic order, with its orbitals, has less symmetry than the given structure, and so adds to any difference between polarisations. Domains, or warmth, would average that part out. r²SCAN misplaces the f levels of La and Ce, so the transitions from or to them are unreliable.", "The order of its spins splits polarisations that the given structure makes alike, so the spread of the onsets is unsure, and the birefringence may owe something to that order.", "The remaining notes are on the crystal's structure and ground state.", "The magnetic order is undecided, since the states that were compared may fill their orbitals differently."]}, "run_times": {"this_property": ["HSE06 single point with band energies (24 atoms, 3×3×3 k-mesh, bands at 7 k-points, spin-polarised): 21 min on 16 vCPUs (Intel Xeon).", "r²SCAN single point with independent-particle optics, 2 runs (24 atoms, 96 k-points, spin-polarised): 54 s (1 k-point for the optics, 130 empty bands) and 28 min (187 empty bands, k·p interpolation between the k-points) on 16 vCPUs (AMD EPYC).", "Together these used 14 vCPU-hours."]}}